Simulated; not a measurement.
{"series": "Core levels after a step on several surfaces: Ga(NMe₂)₃ monomer binds at X–H and loses NMe₂ as HNMe₂", "what_changes": "the surface", "about": "These values are gathered from the members' own records, and the series may have further members that aren't given here. A pair of members is compared in the methods that have both. The methods disagree on it if two put it in opposite orders, each by more than any stated margin, and it's otherwise too close to tell if one is within that margin. Signs are counted likewise. A percentage is null where the mean size is within the margin. Agreement between methods doesn't show that they're right.", "quantities": [{"quantity": "Ga 2p3/2 binding energy from the clean face's vacuum level, in eV", "methods_and_checks": ["Plane-wave PAW DFT in VASP 6.6.1, as the difference of total energies with and without a core hole, corrected on a surface for the hole's periodic images. Each functional takes the same structure, which r²SCAN+rVV10 in our DFT code relaxed, mostly from a learned potential's proposal. Each element's binding energies are tied to one measured line, so the functionals' agreement on their size shows little, and it's their changes between members that test them. The runs have a frozen core, and on our test molecules r²SCAN's 2p shifts of Al, Si, P and S were on average 6 to 7% larger than all-electron PySCF's, by up to 0.6 eV, and some metals' were off by as large a share or more. A small shift whose initial- and final-state parts nearly cancel can be off by a larger one. A member with unlike atoms of an element gives the sort that its note names. Unless the quantity names an element, that atom can be of another element from one member to the next, as the one that binds comes first. Outside metals each face has its own zero, its vacuum level, so a change of binding energy between faces includes that of their potentials, and spectra wouldn't show it as it stands. Members can differ in their site and coverage, and their own records have the known errors."], "members": [{"member": "hydroxylated monoclinic HfO₂(-111), with 2.3 terminal OH and 2.3 bridging OH per nm²", "note": "2p3/2 of Ga in C4H12GaN2, bonded to 2 N, and to 2 O of the surface; its own record has a doubt; its sort is unchecked against measurements", "r²SCAN": 1122.25, "HSE06": 1122.35, "PBEsol": 1122.09}, {"member": "hydroxylated wurtzite ZnO(0001), with 5.6 bridging OH per nm²", "note": "2p3/2 of Ga in C4H12GaN2, bonded to 2 N, and to 2 O of the surface; its own record has a doubt; its sort is unchecked against measurements", "r²SCAN": 1119.63, "HSE06": 1119.64, "PBEsol": 1119.58}], "agreement": {"margin": 0.1, "all methods": {"on_each_member's_sign": {"agree": 2, "disagree": 0}, "on_each_pair's_order": {"agree": 1, "disagree": 0}}, "HSE06 against r²SCAN": {"on_each_member's_sign": {"agree": 2, "disagree": 0}, "on_each_pair's_order": {"agree": 1, "disagree": 0}, "mean_difference": 0.055, "mean_absolute_difference_as_percent_of_the_mean_size": 0.0, "mean_absolute_difference_in_changes_between_members_as_percent_of_their_mean_size": 3.4}, "PBEsol against r²SCAN": {"on_each_member's_sign": {"agree": 2, "disagree": 0}, "on_each_pair's_order": {"agree": 1, "disagree": 0}, "mean_difference": -0.105, "mean_absolute_difference_as_percent_of_the_mean_size": 0.0, "mean_absolute_difference_in_changes_between_members_as_percent_of_their_mean_size": 4.2}}}, {"quantity": "N 1s binding energy from the clean face's vacuum level, in eV", "methods_and_checks": ["Plane-wave PAW DFT in VASP 6.6.1, as the difference of total energies with and without a core hole, corrected on a surface for the hole's periodic images. Each functional takes the same structure, which r²SCAN+rVV10 in our DFT code relaxed, mostly from a learned potential's proposal. Each element's binding energies are tied to one measured line, so the functionals' agreement on their size shows little, and it's their changes between members that test them. The runs have a frozen core, and on our test molecules r²SCAN's 2p shifts of Al, Si, P and S were on average 6 to 7% larger than all-electron PySCF's, by up to 0.6 eV, and some metals' were off by as large a share or more. A small shift whose initial- and final-state parts nearly cancel can be off by a larger one. A member with unlike atoms of an element gives the sort that its note names. Unless the quantity names an element, that atom can be of another element from one member to the next, as the one that binds comes first. Outside metals each face has its own zero, its vacuum level, so a change of binding energy between faces includes that of their potentials, and spectra wouldn't show it as it stands. Members can differ in their site and coverage, and their own records have the known errors."], "members": [{"member": "hydroxylated monoclinic HfO₂(-111), with 2.3 terminal OH and 2.3 bridging OH per nm²", "note": "1s of N in C4H12GaN2, bonded to 2 C and Ga, and to Hf of the surface; its own record has a doubt; its sort is unchecked against measurements", "r²SCAN": 403.57, "HSE06": 403.68, "PBEsol": 403.72}, {"member": "hydroxylated wurtzite ZnO(0001), with 5.6 bridging OH per nm²", "note": "1s of N in C4H12GaN2, bonded to 2 C and Ga, and to Zn of the surface; its own record has a doubt; its sort is unchecked against measurements", "r²SCAN": 401.66, "HSE06": 401.68, "PBEsol": 401.89}], "agreement": {"margin": 0.1, "all methods": {"on_each_member's_sign": {"agree": 2, "disagree": 0}, "on_each_pair's_order": {"agree": 1, "disagree": 0}}, "HSE06 against r²SCAN": {"on_each_member's_sign": {"agree": 2, "disagree": 0}, "on_each_pair's_order": {"agree": 1, "disagree": 0}, "mean_difference": 0.065, "mean_absolute_difference_as_percent_of_the_mean_size": 0.0, "mean_absolute_difference_in_changes_between_members_as_percent_of_their_mean_size": 4.7}, "PBEsol against r²SCAN": {"on_each_member's_sign": {"agree": 2, "disagree": 0}, "on_each_pair's_order": {"agree": 1, "disagree": 0}, "mean_difference": 0.19, "mean_absolute_difference_as_percent_of_the_mean_size": 0.0, "mean_absolute_difference_in_changes_between_members_as_percent_of_their_mean_size": 4.2}}}, {"quantity": "C 1s binding energy from the clean face's vacuum level, in eV", "methods_and_checks": ["Plane-wave PAW DFT in VASP 6.6.1, as the difference of total energies with and without a core hole, corrected on a surface for the hole's periodic images. Each functional takes the same structure, which r²SCAN+rVV10 in our DFT code relaxed, mostly from a learned potential's proposal. Each element's binding energies are tied to one measured line, so the functionals' agreement on their size shows little, and it's their changes between members that test them. The runs have a frozen core, and on our test molecules r²SCAN's 2p shifts of Al, Si, P and S were on average 6 to 7% larger than all-electron PySCF's, by up to 0.6 eV, and some metals' were off by as large a share or more. A small shift whose initial- and final-state parts nearly cancel can be off by a larger one. A member with unlike atoms of an element gives the sort that its note names. Unless the quantity names an element, that atom can be of another element from one member to the next, as the one that binds comes first. Outside metals each face has its own zero, its vacuum level, so a change of binding energy between faces includes that of their potentials, and spectra wouldn't show it as it stands. Members can differ in their site and coverage, and their own records have the known errors."], "members": [{"member": "hydroxylated monoclinic HfO₂(-111), with 2.3 terminal OH and 2.3 bridging OH per nm²", "note": "1s of C in C4H12GaN2, bonded to 3 H and N; its own record has a doubt; its sort is unchecked against measurements", "r²SCAN": 290.5, "HSE06": 290.54, "PBEsol": 290.44}, {"member": "hydroxylated wurtzite ZnO(0001), with 5.6 bridging OH per nm²", "note": "1s of C in C4H12GaN2, bonded to 3 H and N; the mean of 2 at 288.48 and 2 at 288.78 in r²SCAN; its own record has a doubt; its sort is unchecked against measurements", "r²SCAN": 288.63, "HSE06": 288.64, "PBEsol": 288.66}], "agreement": {"margin": 0.1, "all methods": {"on_each_member's_sign": {"agree": 2, "disagree": 0}, "on_each_pair's_order": {"agree": 1, "disagree": 0}}, "HSE06 against r²SCAN": {"on_each_member's_sign": {"agree": 2, "disagree": 0}, "on_each_pair's_order": {"agree": 1, "disagree": 0}, "mean_difference": 0.025, "mean_absolute_difference_as_percent_of_the_mean_size": 0.0, "mean_absolute_difference_in_changes_between_members_as_percent_of_their_mean_size": 1.6}, "PBEsol against r²SCAN": {"on_each_member's_sign": {"agree": 2, "disagree": 0}, "on_each_pair's_order": {"agree": 1, "disagree": 0}, "mean_difference": -0.015, "mean_absolute_difference_as_percent_of_the_mean_size": 0.0, "mean_absolute_difference_in_changes_between_members_as_percent_of_their_mean_size": 4.8}}}, {"quantity": "shift from the substrate's own line, of a surface atom that the species has changed, in eV", "methods_and_checks": ["Plane-wave PAW DFT in VASP 6.6.1, as the difference of total energies with and without a core hole, corrected on a surface for the hole's periodic images. Each functional takes the same structure, which r²SCAN+rVV10 in our DFT code relaxed, mostly from a learned potential's proposal. Each element's binding energies are tied to one measured line, so the functionals' agreement on their size shows little, and it's their changes between members that test them. The runs have a frozen core, and on our test molecules r²SCAN's 2p shifts of Al, Si, P and S were on average 6 to 7% larger than all-electron PySCF's, by up to 0.6 eV, and some metals' were off by as large a share or more. A small shift whose initial- and final-state parts nearly cancel can be off by a larger one. A member with unlike atoms of an element gives the sort that its note names. Unless the quantity names an element, that atom can be of another element from one member to the next, as the one that binds comes first. Outside metals each face has its own zero, its vacuum level, so a change of binding energy between faces includes that of their potentials, and spectra wouldn't show it as it stands. Members can differ in their site and coverage, and their own records have the known errors."], "members": [{"member": "hydroxylated monoclinic HfO₂(-111), with 2.3 terminal OH and 2.3 bridging OH per nm²", "note": "4f7/2 of surface Hf bonded to 6 O, and to N of the species; its own record has a doubt; its sort is unchecked against measurements", "r²SCAN": 0.09, "HSE06": 0.11, "PBEsol": 0.08}, {"member": "hydroxylated wurtzite ZnO(0001), with 5.6 bridging OH per nm²", "note": "1s of surface O bonded to Zn, and to Ga of the species; its own record has a doubt; its sort is unchecked against measurements. Its polar slab has a field that, by a PBEsol test of one ending, lowers the top's lines against the substrate's own by roughly 0.2 eV, which can be most of a shift.", "r²SCAN": -1.29, "HSE06": -1.28, "PBEsol": -1.26}], "agreement": {"margin": 0.1, "all methods": {"on_each_member's_sign": {"agree": 1, "disagree": 0, "too_close_to_tell": 1}, "on_each_pair's_order": {"agree": 1, "disagree": 0}}, "HSE06 against r²SCAN": {"on_each_member's_sign": {"agree": 1, "disagree": 0, "too_close_to_tell": 1}, "on_each_pair's_order": {"agree": 1, "disagree": 0}, "mean_difference": 0.015, "mean_absolute_difference_as_percent_of_the_mean_size": 2.2, "mean_absolute_difference_in_changes_between_members_as_percent_of_their_mean_size": 0.7}, "PBEsol against r²SCAN": {"on_each_member's_sign": {"agree": 1, "disagree": 0, "too_close_to_tell": 1}, "on_each_pair's_order": {"agree": 1, "disagree": 0}, "mean_difference": 0.01, "mean_absolute_difference_as_percent_of_the_mean_size": 2.9, "mean_absolute_difference_in_changes_between_members_as_percent_of_their_mean_size": 2.9}}}]}